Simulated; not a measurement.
{"formula": "GaP0.109As0.891", "space_group": "F-43m", "property": "random alloy", "of": {"alloy": "GaP1-xAsx", "x": 0.891}, "method": {"name": "r²SCAN on a special quasirandom cell of 110 atoms, at 0 K and without the entropy of mixing; the gap is HSE06's without spin–orbit coupling, self-consistent on one k-point, plus what a dense mesh adds in the end members, and with degenerate band edges averaged", "program": "The DFT code, and icet 4.0 for the arrangement", "known_error": "In our tests on 14 alloys of tetrahedral semiconductors, the gap (with spin–orbit coupling, where that was calculated) was on average 0.2 eV narrower than the measured one (mostly at low temperature); outside the nitrides the bowing was on average 0.1 eV off, and usually too small; and six alloys' interaction parameters lay on average 0.03 eV from those fitted to phase diagrams, usually above."}, "notes": ["The distances are means over each shared site's 4 nearest atoms.", "Our list of phases has no other structure of this formula, so none was compared."], "values": {"band_gap_eV": 1.5, "band_gap_with_spin_orbit_eV": 1.4, "gap_type": "direct", "valence_top_at": "Γ", "conduction_bottom_at": "Γ", "gaps_to_the_conduction_edge_at_other_points_eV": {"L": 1.8}, "bowing_at_this_x_eV": 0.15, "end_members_gaps_in_this_structure_eV": {"GaP": 2.26, "GaAs": 1.35}, "mixing_energy_meV_per_atom": 2.3, "interaction_parameter_eV_per_shared_site": 0.048, "formation_energy_eV_per_atom": -0.459, "density_g_per_cm3": 5.17, "volume_Å3_per_atom": 22.46, "volume_above_vegards_law_percent": 0.0, "mean_nearest_neighbour_distances_Å": {"Ga–P": 2.38, "Ga–As": 2.45}}, "structure": {"cell": {"a": 5.643}, "sites": [["Ga", "4a", 0, 0, 0], [{"P": 0.109, "As": 0.891}, "4c", 0.25, 0.25, 0.25]], "relaxed_in": "r²SCAN", "starting_structure": "one between the relaxed GaP and GaAs, both begun in the structure of GaP, which is a measured one from the Crystallography Open Database"}, "ground_state": {"method": "r²SCAN", "program": "dft", "energy_above_hull_meV_per_atom": 2}, "notes_on_the_results": {"notes": ["The gap with spin–orbit coupling is HSE06's, less the 0.10 eV that the coupling takes from r²SCAN's gap in this cell.", "The bowing is of the gap at Γ, which is 2.80 eV in GaP and 1.35 in GaAs.", "The structure is the supercell's average, in GaP's symmetry, and the atoms lie up to 0.08 Å from its sites. A learned potential took the relaxation's first steps, and DFT finished it.", "The formation energy is relative to α-Ga, black As (not its usual form) and black P (measured enthalpies start from red P or else from white P, which lies higher)."]}, "run_times": {"this_property": ["r²SCAN single point, 6 runs (2 atoms): from 1 s (9×9×9 k-mesh) to 9 s (440 k-points) on 4 vCPUs, summing to 26 s.", "r²SCAN relaxation, 2 runs (2 atoms, 3 steps): 2 s (7×7×7 k-mesh) and 3 s (6×6×6 k-mesh) on 4 vCPUs.", "r²SCAN relaxation (110 atoms, 2×2×2 k-mesh, 3 steps): 20 min on 16 vCPUs (AMD EPYC).", "r²SCAN single point with band energies, 7 runs (2 atoms): from 1 s (6×6×6 k-mesh, bands at 13 k-points) to 5 s (8×8×8 k-mesh, bands at 96 k-points) on 4 vCPUs, summing to 19 s.", "r²SCAN single point with band energies (110 atoms, 1 k-point, bands at 5 k-points): 9.6 min on 16 vCPUs (AMD EPYC).", "The learned potential PET-MAD, relaxations of the shaken end members, with the choice of their supercell (110 atoms): 67 s on 4 vCPUs (AMD EPYC).", "HSE06 single point with band energies, 4 runs (2 atoms, bands at 4 k-points): from 13 s (6×6×6 k-mesh) to 28 s (7×7×7 k-mesh) on 16 vCPUs (AMD EPYC), summing to 85 s.", "icet and the learned potential PET-MAD, search for a special quasirandom structure, and its relaxation to start DFT from (110 atoms): 34 s on 4 vCPUs (Intel Xeon).", "r²SCAN+SOC single point with band energies, 2 runs (2 atoms, 55 k-points, bands at 4 k-points): 11 to 14 s each on 4 vCPUs (AMD EPYC).", "r²SCAN+SOC single point with band energies (110 atoms, 1 k-point, bands at 1 k-point): 45 min on 32 vCPUs (Intel Xeon).", "HSE06 single point with unfolded bands (110 atoms, 1 k-point, bands at 2 k-points): 50 min on 32 vCPUs (Intel Xeon).", "Together these used 59 vCPU-hours.", "Its runs, timed or not, include those on its pure end members."]}}